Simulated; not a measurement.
{"formula": "NaGdAs2O7", "space_group": "C2", "property": "effective masses", "method": {"name": "r²SCAN without spin–orbit coupling or phonons, as the bare bands' conductivity masses, averaged over each edge's carriers at 300 K", "program": "The DFT code and BoltzTraP2 26.3.1", "known_error": "We have no test on magnets or on bands as narrow as its holes', whose masses depend strongly on the functional, and whose real carriers often hop as small polarons."}, "notes": ["A carrier's mass is the harmonic mean over directions.", "The distance to the next band is the least at one k-point, among the states within 0.1 eV of the edge.", "A density-of-states mass is that of one band with both spins which would hold as many carriers.", "Spin–orbit coupling on its heavy atoms can change the masses markedly.", "The moments are held in their order, which a real crystal may have lost at 300 K. Another order, even of nearly the same energy, can halve or double a heavy mass.", "Coordinates of k are in the reciprocal axes of the conventional cell.", "The remaining notes are on the crystal's structure and ground state.", "The gap in r²SCAN is typically 20 to 30% too narrow, by our tests.", "r²SCAN can choose the wrong magnetic order, or give one to a crystal that really has none."], "caution": "The crystal's structure or ground state is in some doubt; see the notes after the results.", "structure": {"cell": {"a": 7.156, "b": 9.29, "c": 4.999, "beta": 102.15}, "sites": [["Na", "2a", 0, 0, 0], ["Gd", "2a", 0, 0.6157, 0], ["As", "4c", 0.2127, 0.2898, 0.415], ["O", "2b", 0, 0.2292, 0.5], ["O", "4c", 0.1296, 0.8013, 0.2882], ["O", "4c", 0.1831, 0.4464, 0.2504], ["O", "4c", 0.2485, 0.6538, 0.7858]], "relaxed_in": "r²SCAN", "starting_structure": "a calculated one from the Alexandria database"}, "values": {"electron_mass_mₑ": 0.51, "electron_masses_by_direction_mₑ": {"at 4° from [10−1]": 0.43, "at 24° from [101]": 0.55, "along b": 0.6}, "electron_density_of_states_mass_mₑ": 0.35, "effective_density_of_conduction_states_at_300_K_per_cm3": 5.1e+18, "conduction_bottom_at": "Γ", "distance_to_the_next_conduction_band_of_its_spin_eV": 0.88, "distance_to_the_conduction_bottom_of_the_other_spin_eV": 0.05, "hole_mass_mₑ": 5.4, "hole_masses_by_direction_mₑ": {"at 17° from the normal to the ab plane": 4.0, "along b": 5.5, "at 17° from a": 8.5}, "hole_density_of_states_mass_mₑ": 4.0, "effective_density_of_valence_states_at_300_K_per_cm3": 2e+20, "valence_top_at": "zone-boundary point k = (0, 0, 0.5)", "distance_to_the_next_valence_band_of_its_spin_eV": 0.04, "distance_to_the_valence_top_of_the_other_spin_eV": 0.1}, "ground_state": {"method": "r²SCAN", "program": "dft", "energy_above_hull_meV_per_atom": 27, "magnetic_order": "ferromagnetic", "kind_of_order_is_decided_in_this_method": false}, "notes_on_the_results": {"notes": ["The remaining notes are on the crystal's structure and ground state.", "The magnetic order is undecided, since the lowest states are too close to rank with confidence.", "The gap depends on the order: in r²SCAN and on the same k-points, another state, with opposed spins and no net moment, has a gap that is 0.07 eV wider."]}, "run_times": {"this_property": ["r²SCAN single point with band energies, 5 runs (11 atoms, 256 k-points, spin-polarised): from 31 s (bands at 154 k-points) to 71 s (bands at 320 k-points) on 16 vCPUs (Intel Xeon), summing to 4.4 min.", "BoltzTraP2, band interpolation and Boltzmann transport (11 atoms, 10 bands, 519 irreducible k-points): 13 s on 4 vCPUs (AMD EPYC).", "Together these used 71 vCPU-minutes."]}}